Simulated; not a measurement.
{"material": "amorphous SiO₂/largely crystalline HfO₂ with an oxide layer of 50% Bi and 50% Zr", "family": "dipole layers between amorphous silica and largely crystalline hafnia", "design": {"dopant": "Bi", "codopant": "Zr", "share": 50}, "added_cations_1e14_per_cm2": {"Bi": 3.63, "Zr": 3.63}, "method": "Learned potentials made this structure. NEP89 quenched the two films, and PET-MAD relaxed them, and then, with every mass set to 25 u, melted the middle of the stack at 5000 K, held it at 3200 K for 4.5 ps, cooled it to 1400 K in 9 ps and then to 100 K, and relaxed it. r²SCAN at 500 eV (PAW, Γ point, dipole correction) then relaxed it for up to 12 steps, towards 0.12 eV/Å. Atoms tagged 0 stayed where the potentials put them, and those tagged 2 moved as one body. The undoped stacks' and crystalline oxides' values were calculated beforehand in the DFT code, with the same PAW files. A threshold shift is the vacuum step of a blank, which is the same stack with a layer of HfO₂, less this stack's.", "check_against_measurements": "This method missed its check: for six elements, differences between mean shifts were 0.32 V off, where 0.25 was allowed and predicting no change gives 0.44. That supports a large change's direction, and not its size. The other quantities are unchecked. No measured shift was compared for Bi. No measured shift was compared for Zr.", "limits": "There is no silicon channel, gate metal or fixed charge, and the layer was put at the interface by hand. The potentials have no explicit long-range electrostatics. PET-MAD's energies favour large dipoles more than r²SCAN's do, so it probably exaggerates differences between layers. The slab's free faces can set its gap. The melt's height is fixed by an assumed volume for each oxide, which the added thickness mostly repeats.", "note": "This is one small glass. Its step scatters from glass to glass by 0.6 to 1.2 V, depending on the layer, so only the mean of many is a prediction. A state's shares are as the DFT code divides it among the atoms, and another division would give other shares.", "zero_of_the_shifts": "The blank only adds HfO₂ to HfO₂, which should shift nothing, yet its vacuum step lies 0.26 ± 0.05 V from that of the stack with no layer, for an unknown cause. So the zero of these shifts is unsure by about that much, and those from the blank were mostly more negative than the measured ones.", "threshold_shift_of_all_cells_V": {"mean": -0.333, "standard_error": 0.068, "cells": 127, "mean_from_the_stack_with_no_layer": -0.069}, "r2SCAN": {"vacuum_step_hafnia_less_silica_eV": -2.058, "slab_gap_eV": 3.521, "highest_filled_state_shares": {"O": 0.87, "Si": 0.02, "Hf": 0.0, "Bi": 0.09, "Zr": 0.01}, "lowest_empty_state_shares": {"O": 0.39, "Si": 0.0, "Hf": 0.19, "Bi": 0.24, "Zr": 0.18}, "threshold_shift_V": 0.763, "largest_force_left_eV_per_angstrom": 0.103, "dopants": {"Bi": {"effective_coordination_number": 3.42, "oxygen_bond_angstrom": 2.166, "share_of_its_oxygens_on_Si": 0.29, "share_of_its_oxygens_on_Hf": 0.64}, "Zr": {"effective_coordination_number": 5.21, "oxygen_bond_angstrom": 2.077, "share_of_its_oxygens_on_Si": 0.37, "share_of_its_oxygens_on_Hf": 0.53}}, "Si_O_Si_bridges": 42, "oxygens_on_one_Si": 12, "O_O_bonds": 0}, "structure_from_the_learned_potentials": {"cell_angstrom": [10.5, 10.5, 29.0], "elements": "O O Si O O O O Si O O O Si O O O Si O Si Si O O O O O O O Si O Si Si O O O Si O O Si O Si O Si O O O O Si O O Si O Si O O O O Si O O Si O O Si Si O O Si Si O Si Si O O O O Hf O O O O O O O O O Hf Hf O Hf Hf O O Hf O Hf O O O Hf O Hf Hf O O O O O O Hf Hf O O O Hf Hf O O Hf O Hf O O Hf O O O Hf O O O O Hf Hf O Hf O O O Hf O O O O Hf Hf O O O Bi Zr O Bi O O O Zr O Zr O O O Bi Bi Zr O O O", "tags": "1000100110000110010010110010011010101111100110011111001110000100111100112212111222122212111221121121212122212211121212112222122111122211211121211111111111111111111111", "positions_angstrom": [[2.561, 7.626, 10.62], [10.329, 9.98, 5.248], [3.38, 1.358, 5.951], [6.757, 5.049, 8.145], [0.894, 9.395, 9.644], [6.169, 8.656, 5.448], [4.841, 9.188, 7.63], [0.342, 7.0, 13.17], [9.903, 7.303, 14.483], [3.032, 5.545, 5.023], [8.821, 7.913, 5.324], [7.364, 7.682, 5.991], [7.902, 3.769, 6.176], [8.18, 7.521, 10.12], [3.162, 1.937, 10.196], [0.332, 0.782, 6.066], [10.494, 8.426, 7.356], [4.177, 2.096, 8.959], [10.331, 9.633, 8.445], [9.469, 2.91, 8.172], [9.998, 7.602, 11.927], [4.723, 3.605, 8.772], [4.706, 6.125, 9.727], [6.348, 9.218, 9.668], [10.488, 4.592, 6.468], [1.016, 7.548, 5.057], [10.037, 3.733, 9.485], [3.54, 8.05, 5.685], [9.413, 3.357, 6.611], [3.68, 6.48, 10.987], [8.382, 3.633, 12.32], [0.295, 0.471, 7.67], [8.57, 1.035, 11.463], [10.304, 8.426, 5.726], [2.98, 5.082, 11.393], [1.853, 0.997, 5.63], [2.289, 9.228, 10.456], [7.652, 8.792, 12.503], [2.956, 1.361, 11.734], [10.344, 2.77, 10.767], [9.382, 2.303, 12.018], [9.912, 2.078, 5.744], [6.963, 6.157, 5.688], [6.444, 4.403, 10.672], [0.837, 4.566, 8.942], [3.625, 4.202, 5.789], [1.872, 6.428, 7.188], [1.657, 7.947, 13.272], [7.688, 8.552, 9.017], [3.649, 9.698, 9.722], [5.634, 4.829, 9.331], [1.96, 2.391, 12.489], [3.558, 1.579, 7.558], [3.666, 2.724, 5.099], [0.617, 5.42, 13.039], [5.048, 9.931, 9.022], [5.41, 1.017, 9.15], [4.324, 0.111, 5.484], [2.386, 6.914, 5.704], [5.187, 4.408, 6.156], [7.48, 7.823, 7.591], [8.391, 7.601, 11.741], [4.714, 9.126, 6.029], [2.556, 3.998, 7.012], [7.828, 6.124, 12.181], [7.896, 4.793, 11.279], [9.185, 6.501, 15.68], [6.989, 1.858, 13.702], [6.7, 4.818, 6.533], [1.29, 4.928, 7.424], [8.954, 4.801, 10.049], [8.788, 9.736, 8.886], [6.41, 5.591, 23.913], [1.16, 8.345, 22.152], [4.031, 10.266, 16.194], [1.152, 5.618, 21.961], [1.033, 2.112, 16.892], [7.886, 7.264, 18.942], [3.938, 1.889, 16.3], [4.664, 8.347, 22.141], [4.662, 0.372, 21.956], [6.41, 0.341, 23.908], [9.997, 6.772, 20.032], [2.908, 5.593, 23.907], [9.913, 9.465, 22.45], [8.158, 1.628, 23.545], [2.891, 4.584, 20.311], [8.159, 6.877, 23.543], [1.187, 0.393, 19.793], [2.705, 9.55, 20.295], [9.946, 4.254, 20.276], [4.66, 1.63, 23.539], [4.659, 3.096, 22.15], [3.415, 8.474, 18.638], [3.906, 3.762, 14.067], [9.91, 8.03, 23.977], [4.802, 3.208, 18.568], [8.182, 0.244, 19.646], [6.408, 8.033, 23.964], [4.667, 5.18, 19.484], [4.66, 6.882, 23.534], [4.783, 7.172, 19.234], [6.408, 2.782, 23.974], [7.019, 1.708, 18.805], [1.156, 3.093, 22.15], [9.907, 5.588, 23.913], [8.166, 8.342, 22.152], [9.898, 8.248, 18.634], [9.905, 4.212, 22.443], [9.906, 2.78, 23.97], [9.946, 9.583, 20.302], [3.33, 5.06, 17.65], [8.296, 5.532, 19.878], [2.906, 4.213, 22.443], [0.874, 9.76, 18.075], [2.913, 8.032, 23.964], [6.469, 7.308, 17.536], [9.913, 0.34, 23.922], [9.983, 3.027, 18.048], [1.794, 7.102, 18.896], [2.907, 2.782, 23.97], [2.913, 9.465, 22.439], [8.165, 0.366, 21.965], [4.661, 5.617, 21.957], [2.325, 1.952, 19.297], [1.158, 1.629, 23.542], [2.914, 0.341, 23.906], [8.814, 2.369, 16.542], [0.947, 4.476, 18.019], [6.431, 9.922, 20.264], [6.666, 3.404, 17.621], [6.41, 4.214, 22.444], [8.156, 3.089, 22.15], [1.157, 6.879, 23.541], [9.919, 1.526, 19.353], [6.463, 4.595, 20.304], [8.157, 5.616, 21.961], [1.096, 5.483, 19.885], [8.388, 4.316, 18.241], [9.049, 4.924, 15.338], [1.155, 0.37, 21.961], [9.84, 2.149, 13.585], [6.416, 9.465, 22.439], [1.9, 6.252, 16.823], [2.294, 10.336, 11.672], [2.273, 10.305, 15.309], [7.749, 7.133, 16.063], [4.964, 1.072, 19.78], [8.371, 3.097, 14.698], [2.738, 8.04, 16.76], [6.779, 0.225, 12.177], [8.536, 9.6, 18.087], [5.143, 8.661, 17.039], [6.43, 3.301, 15.684], [2.871, 3.007, 17.653], [5.229, 0.125, 14.759], [5.039, 2.18, 14.395], [2.477, 5.914, 14.956], [4.443, 7.028, 12.319], [10.259, 6.865, 16.962], [3.504, 7.662, 14.088], [0.45, 0.236, 16.056], [2.296, 4.266, 13.032], [3.909, 10.46, 18.24], [6.015, 5.383, 17.784], [4.375, 1.4, 12.522]]}, "structure_after_r2SCAN": {"cell_angstrom": [10.5, 10.5, 29.0], "elements": "O O Si O O O O Si O O O Si O O O Si O Si Si O O O O O O O Si O Si Si O O O Si O O Si O Si O Si O O O O Si O O Si O Si O O O O Si O O Si O O Si Si O O Si Si O Si Si O O O O Hf O O O O O O O O O Hf Hf O Hf Hf O O Hf O Hf O O O Hf O Hf Hf O O O O O O Hf Hf O O O Hf Hf O O Hf O Hf O O Hf O O O Hf O O O O Hf Hf O Hf O O O Hf O O O O Hf Hf O O O Bi Zr O Bi O O O Zr O Zr O O O Bi Bi Zr O O O", "tags": "1000100110000110010010110010011010101111100110011111001110000100111100112212111222122212111221121121212122212211121212112222122111122211211121211111111111111111111111", "positions_angstrom": [[2.571, 7.536, 10.541], [10.329, 9.98, 5.248], [3.38, 1.358, 5.951], [6.757, 5.049, 8.145], [0.924, 9.357, 9.607], [6.169, 8.656, 5.448], [4.841, 9.188, 7.63], [0.391, 6.72, 13.04], [9.97, 6.942, 14.384], [3.032, 5.545, 5.023], [8.821, 7.913, 5.324], [7.364, 7.682, 5.991], [7.902, 3.769, 6.176], [8.12, 7.415, 10.12], [3.203, 1.87, 10.2], [0.332, 0.782, 6.066], [10.494, 8.426, 7.356], [4.199, 2.081, 8.95], [10.331, 9.633, 8.445], [9.469, 2.91, 8.172], [10.051, 7.364, 11.821], [4.723, 3.605, 8.772], [4.772, 6.126, 9.682], [6.365, 9.183, 9.665], [10.488, 4.592, 6.468], [1.016, 7.548, 5.057], [10.077, 3.683, 9.478], [3.54, 8.05, 5.685], [9.413, 3.357, 6.611], [3.759, 6.472, 10.94], [8.395, 3.416, 12.262], [0.295, 0.471, 7.67], [8.546, 0.87, 11.277], [10.304, 8.426, 5.726], [3.187, 5.044, 11.446], [1.853, 0.997, 5.63], [2.302, 9.142, 10.423], [7.836, 8.652, 12.542], [2.977, 1.213, 11.702], [10.384, 2.632, 10.686], [9.392, 2.092, 11.873], [9.912, 2.078, 5.744], [6.963, 6.157, 5.688], [6.461, 4.327, 10.662], [0.86, 4.544, 8.946], [3.625, 4.202, 5.789], [1.872, 6.428, 7.188], [1.681, 7.693, 13.19], [7.7, 8.493, 9.029], [3.699, 9.65, 9.771], [5.662, 4.802, 9.329], [2.019, 2.255, 12.477], [3.558, 1.579, 7.558], [3.666, 2.724, 5.099], [0.687, 5.152, 12.862], [5.066, 9.909, 9.024], [5.43, 0.994, 9.129], [4.324, 0.111, 5.484], [2.386, 6.914, 5.704], [5.187, 4.408, 6.156], [7.48, 7.823, 7.591], [8.44, 7.426, 11.719], [4.714, 9.126, 6.029], [2.556, 3.998, 7.012], [7.862, 5.969, 12.207], [7.92, 4.643, 11.292], [9.347, 6.039, 15.558], [7.047, 1.548, 13.59], [6.7, 4.818, 6.533], [1.29, 4.928, 7.424], [8.996, 4.722, 10.09], [8.806, 9.673, 8.934], [6.586, 4.975, 23.773], [1.336, 7.729, 22.013], [4.257, 9.804, 16.092], [1.327, 5.001, 21.822], [1.179, 1.565, 16.765], [8.06, 6.726, 18.867], [4.059, 1.403, 16.215], [4.839, 7.731, 22.001], [4.838, -0.244, 21.816], [6.586, -0.275, 23.769], [10.179, 6.181, 19.886], [3.083, 4.976, 23.767], [10.088, 8.849, 22.31], [8.334, 1.012, 23.406], [3.067, 3.992, 20.163], [8.334, 6.26, 23.403], [1.343, -0.18, 19.662], [2.86, 8.969, 20.155], [10.131, 3.669, 20.14], [4.836, 1.013, 23.4], [4.834, 2.479, 22.011], [3.604, 7.932, 18.513], [3.988, 3.431, 14.105], [10.085, 7.413, 23.838], [4.956, 2.673, 18.451], [8.354, -0.334, 19.501], [6.583, 7.416, 23.825], [4.85, 4.629, 19.366], [4.835, 6.266, 23.395], [4.96, 6.631, 19.122], [6.583, 2.166, 23.834], [7.192, 1.138, 18.681], [1.331, 2.476, 22.01], [10.082, 4.972, 23.773], [8.341, 7.726, 22.013], [10.064, 7.677, 18.51], [10.081, 3.595, 22.303], [10.082, 2.164, 23.831], [10.113, 8.992, 20.169], [3.504, 4.551, 17.501], [8.472, 4.972, 19.75], [3.082, 3.597, 22.303], [1.026, 9.216, 17.932], [3.089, 7.415, 23.824], [6.631, 6.798, 17.469], [10.089, -0.277, 23.782], [10.15, 2.475, 17.932], [1.976, 6.55, 18.787], [3.083, 2.165, 23.83], [3.088, 8.848, 22.299], [8.341, -0.25, 21.825], [4.836, 5.0, 21.818], [2.446, 1.392, 19.172], [1.334, 1.012, 23.402], [3.09, -0.276, 23.767], [8.937, 1.879, 16.437], [1.118, 3.935, 17.872], [6.603, 9.346, 20.122], [6.848, 2.877, 17.54], [6.585, 3.597, 22.305], [8.332, 2.472, 22.01], [1.332, 6.262, 23.402], [10.074, 0.952, 19.218], [6.643, 3.99, 20.167], [8.333, 5.0, 21.821], [1.281, 4.912, 19.743], [8.581, 3.789, 18.118], [9.26, 4.467, 15.216], [1.331, -0.246, 21.821], [9.88, 1.821, 13.414], [6.592, 8.848, 22.3], [2.066, 5.739, 16.693], [2.255, 10.223, 11.658], [2.482, 9.78, 15.206], [7.914, 6.615, 16.018], [5.16, 0.538, 19.679], [8.479, 2.671, 14.605], [2.894, 7.514, 16.664], [6.826, -0.043, 12.073], [8.701, 9.03, 17.948], [5.318, 8.15, 16.917], [6.552, 2.879, 15.631], [3.018, 2.505, 17.564], [5.388, -0.262, 14.643], [5.109, 1.84, 14.33], [2.554, 5.561, 14.781], [4.537, 7.137, 12.207], [10.442, 6.359, 16.828], [3.516, 7.458, 14.022], [0.628, -0.311, 15.919], [2.438, 4.112, 13.002], [4.131, 9.937, 18.156], [6.209, 4.859, 17.711], [4.397, 1.139, 12.487]]}, "run_times": ["melt and quench of 2 cells with the learned potential PET-MAD, 64 runs (166 atoms): 2,964 to 5,564 s each on 4 vCPUs (AMD EPYC).", "r²SCAN relaxation, 128 runs (166 atoms): 110 to 725 s each on 16 vCPUs (AMD EPYC, Intel Xeon).", "HSE06 single point, 4 runs (166 atoms): 494 to 808 s each on 16 vCPUs (AMD EPYC, Intel Xeon)."]}